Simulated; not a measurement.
{"formula": "KCa2PuO6", "space_group": "R3", "property": "magnetic ground state among collinear orders", "method": {"name": "r²SCAN", "program": "dft", "known_error": "On compounds of Ce, Yb and the actinides in our tests, it told rightly whether a magnet has a net moment or is an antiferromagnet in 29 of 41, and gave moments to 30 of 43 that have no magnetic order."}, "notes": ["The moments are spins alone, and a site's is that within a sphere whose radius is about 0.4 of its atom's shortest bond.", "A label such as O1 counts that element's sites, in the structure's order.", "The values with spin–orbit coupling rest on a further run, with no atom moved and the spins started along c. All the others leave it out. A small change in an actinide's spin doesn't show that the coupling matters little.", "A partly filled 5f shell has several states in r²SCAN, and a calculation can end in one that is up to 0.1 eV per atom above the lowest, with another gap and another ranking of the magnetic orders.", "The moments on plutonium are the spins alone, without the orbital moment, which opposes the spin and is usually as large or larger. The real moments on plutonium, and their order, may be quite different, or they may vanish.", "r²SCAN puts the filled 5f levels of plutonium too high and the empty ones too low, so the real gap may be much wider than r²SCAN's, as it was by 1.5 to 2 eV in our tests of three dioxides.", "With spin–orbit coupling a gap in r²SCAN is usually too narrow, so it needn't be nearer the real one than the gap without."], "caution": "Some of these results are doubtful; see the notes after them.", "values": {"magnetic_order": "ferromagnetic", "kind_of_order_is_decided_in_this_method": false, "net_moment_μB_per_formula_unit": 1.0, "magnetisation_T": 0.074, "site_moments_μB": {"Pu": 1.18, "O1": -0.06, "O2": -0.07}, "with_spin_orbit": {"sizes_of_spin_moments_μB": {"Pu": 1.08}, "net_spin_moment_μB_per_formula_unit": 0.96}, "without_it_on_the_same_k_points": {"sizes_of_spin_moments_μB": {"Pu": 1.18}, "net_spin_moment_μB_per_formula_unit": 1.0}, "list_of_orders": [{"order": "parallel spins", "energy_meV_per_magnetic_atom": 0}, {"order": "spins opposed in none of the Pu–Pu pairs at 5.89 Å and all at 6.24 Å", "energy_meV_per_magnetic_atom": 0.2}, {"order": "spins opposed in 2/3 of the Pu–Pu pairs at 5.89 Å and 1/3 at 6.24 Å", "energy_meV_per_magnetic_atom": 0.2}, {"order": "spins opposed in 2/3 of the Pu–Pu pairs at 5.89 Å and 2/3 at 6.24 Å", "energy_meV_per_magnetic_atom": 0.3}]}, "structure": {"cell": {"a": 5.891, "c": 15.695}, "sites": [["K", "3a", 0, 0, 0], ["Ca", "3a", 0, 0, 0.211], ["Ca", "3a", 0, 0, 0.731], ["Pu", "3a", 0, 0, 0.5262], ["O", "9b", 0.0405, 0.3675, 0.1269], ["O", "9b", 0.0903, 0.7021, 0.2725]], "relaxed_in": "r²SCAN", "starting_structure": "a calculated one from the Alexandria database"}, "ground_state": {"method": "r²SCAN", "program": "dft", "energy_above_hull_meV_per_atom": 28}, "notes_on_the_results": {"notes": ["By their coarse meshes of k-points, the list's energies can be several meV off.", "The lowest orders that were compared lie within 1 meV per magnetic atom of each other, so in this method the crystal would order only below about 10 K, if at all, unless other pairs of spins couple more strongly.", "The magnetic order is undecided, since the lowest states are too close to rank with confidence. One of them has opposed spins and no net moment, and the values are for another.", "This is the lowest state found from five collinear starts. The list's distances and energies, per Pu, are from rougher runs with fewer k-points, on the structure relaxed from parallel spins. With the full k-points, and relaxed only where that promised a gain, the best other state lies 0.2 meV per Pu higher. The list leaves out the state without moments, which lies at +682."]}}